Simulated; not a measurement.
{"material": "amorphous Ge₀.₆Ba₀.₄O₁.₆ on 4H-SiC", "family": "amorphous insulators on GaN and silicon carbide", "design": {"channel": "4H-SiC", "host": "Ge", "guest": "Ba", "share": 0.4, "nitrogen": 0}, "what": "one periodic stack of amorphous Ge₀.₆Ba₀.₄O₁.₆ and 4H-SiC(0001), with two interfaces", "formula": "Ba15C120Ge23H24O73Si120", "method": "Quenched from the melt with the learned potential PET-MAD, and partly relaxed in r²SCAN with the channel's inner planes held. The barriers use this stack's line-up, HSE06 edges for the channel, and dielectric-dependent PBE0 edges for the vibrating glass. The channel is two mirrored halves, whose backs are capped with hydrogen and face each other across a gap.", "check_against_measurements": {"summary": "Barriers for holes were compared with 18 photoemission values from three groups, mostly of simple oxides on GaN. A change of insulator within one group's values was 0.63 eV off, against 1.03 eV for predicting no change, but among the metal oxides alone it was hardly better than predicting no change. Barriers for electrons failed the same check (1.6 eV off, no better than no change), and oxynitrides, the interface's own dipole and the other properties are unchecked.", "properties": {"barrier for holes": {"bar": "missed, with an error in a change of 0.63 eV, where 0.5 was allowed and predicting no change gives 1.03", "least_change_taken_as_resolved": "0.65 eV"}}, "failed": {"barrier for electrons": "an error in a change of 1.63 eV, against a bar of 0.50 and 1.60 for predicting no change"}}, "known_limit": "Against 12 measured cases on GaN and SiC, ten of this method's conduction edges were within about 0.8 eV, as often high as low. MgO's was about 3 eV too low, and that of an oxide of Al and Ti 1.5 eV too high. So a change in the barrier for electrons between insulators was no better than predicting none.", "caveats": ["By our own rule, a cell is partly crystallised if its cations' strongest Bragg peak is over half a perfect crystal's. Glassy ones have 0.15 to 0.4 of it, and some lie between.", "The hybrid's gaps of these glasses can miss those of real films by about 2 eV either way. Silica's is 9.9 eV against a measured 8.9 (Afanas'ev and Stesmans, 2000), and MgO's barriers on GaN are 2.3 eV for holes and 0.1 for electrons, against a measured 1.2 and 2.8 (Supardan and colleagues, 2019)."], "quench_ps": 13.8, "partly_crystallised": false, "strongest_bragg_peak_of_the_cations": 0.237, "barriers_ev": {"electrons": -0.126, "holes": 3.047}, "r2scan_gap_at_one_k_point_ev": 1.889, "largest_force_left_ev_angstrom": 0.073, "structure_from_learned_potential": {"lattice_angstrom": [[9.228, 5.328, 0.0], [-9.228, 5.328, 0.0], [0.0, 0.0, 48.107]], "sites_fractional": [["Si", 0.9966, 0.4986, 0.5724], ["Si", 0.1679, 0.8382, 0.57], ["Si", 0.0003, 0.0024, 0.5701], ["Si", 0.1623, 0.334, 0.5719], ["Si", 0.3325, 0.6683, 0.5702], ["Si", 0.3296, 0.1663, 0.569], ["Si", 0.4975, 0.5006, 0.5684], ["Si", 0.6657, 0.8341, 0.5692], ["Si", 0.4998, 0.0031, 0.5691], ["Si", 0.666, 0.336, 0.5692], ["Si", 0.8339, 0.669, 0.5687], ["Si", 0.8326, 0.1655, 0.5714], ["C", 0.1653, 0.6679, 0.5582], ["C", 0.3336, 0.0014, 0.5561], ["C", 0.1644, 0.1682, 0.5565], ["C", 0.3316, 0.5019, 0.5572], ["C", 0.4992, 0.8348, 0.5565], ["C", 0.498, 0.3334, 0.5564], ["C", 0.6659, 0.6681, 0.5562], ["C", 0.8328, 0.9992, 0.5571], ["C", 0.6663, 0.1691, 0.5572], ["C", 0.8328, 0.5015, 0.5566], ["C", 0.0003, 0.8354, 0.5567], ["C", 0.9969, 0.3338, 0.5574], ["Si", 0.1661, 0.6664, 0.5181], ["Si", 0.3333, 0.0, 0.5172], ["Si", 0.1657, 0.167, 0.5176], ["Si", 0.3325, 0.5002, 0.5177], ["Si", 0.4997, 0.8333, 0.5173], ["Si", 0.4995, 0.3331, 0.5172], ["Si", 0.6665, 0.6671, 0.5171], ["Si", 0.8337, 0.0002, 0.5177], ["Si", 0.667, 0.1675, 0.5176], ["Si", 0.8336, 0.4999, 0.5175], ["Si", 0.0002, 0.8338, 0.5174], ["Si", 0.9993, 0.3334, 0.5183], ["C", 0.1667, 0.5, 0.5043], ["C", 0.3333, 0.8333, 0.5043], ["C", 0.1667, 1.0, 0.5043], ["C", 0.3333, 0.3333, 0.5043], ["C", 0.5, 0.6667, 0.5043], ["C", 0.5, 0.1667, 0.5043], ["C", 0.6667, 0.5, 0.5043], ["C", 0.8333, 0.8333, 0.5043], ["C", 0.6667, 1.0, 0.5043], ["C", 0.8333, 0.3333, 0.5043], ["C", 0.0, 0.6667, 0.5043], ["C", 0.0, 0.1667, 0.5043], ["Si", 0.1667, 0.5, 0.465], ["Si", 0.3333, 0.8333, 0.465], ["Si", 0.1667, 1.0, 0.465], ["Si", 0.3333, 0.3333, 0.465], ["Si", 0.5, 0.6667, 0.465], ["Si", 0.5, 0.1667, 0.465], ["Si", 0.6667, 0.5, 0.465], ["Si", 0.8333, 0.8333, 0.465], ["Si", 0.6667, 1.0, 0.465], ["Si", 0.8333, 0.3333, 0.465], ["Si", 0.0, 0.6667, 0.465], ["Si", 0.0, 0.1667, 0.465], ["C", 0.1667, 0.6667, 0.4519], ["C", 0.3333, 0.0, 0.4519], ["C", 0.1667, 0.1667, 0.4519], ["C", 0.3333, 0.5, 0.4519], ["C", 0.5, 0.8333, 0.4519], ["C", 0.5, 0.3333, 0.4519], ["C", 0.6667, 0.6667, 0.4519], ["C", 0.8333, 0.0, 0.4519], ["C", 0.6667, 0.1667, 0.4519], ["C", 0.8333, 0.5, 0.4519], ["C", 0.0, 0.8333, 0.4519], ["C", 0.0, 0.3333, 0.4519], ["Si", 0.1667, 0.6667, 0.4126], ["Si", 0.3333, 0.0, 0.4126], ["Si", 0.1667, 0.1667, 0.4126], ["Si", 0.3333, 0.5, 0.4126], ["Si", 0.5, 0.8333, 0.4126], ["Si", 0.5, 0.3333, 0.4126], ["Si", 0.6667, 0.6667, 0.4126], ["Si", 0.8333, 0.0, 0.4126], ["Si", 0.6667, 0.1667, 0.4126], ["Si", 0.8333, 0.5, 0.4126], ["Si", 0.0, 0.8333, 0.4126], ["Si", 0.0, 0.3333, 0.4126], ["C", 1.0, 0.5, 0.3997], ["C", 0.1667, 0.8333, 0.3997], ["C", 0.0, 0.0, 0.3997], ["C", 0.1667, 0.3333, 0.3997], ["C", 0.3333, 0.6667, 0.3997], ["C", 0.3333, 0.1667, 0.3997], ["C", 0.5, 0.5, 0.3997], ["C", 0.6667, 0.8333, 0.3997], ["C", 0.5, 1.0, 0.3997], ["C", 0.6667, 0.3333, 0.3997], ["C", 0.8333, 0.6667, 0.3997], ["C", 0.8333, 0.1667, 0.3997], ["Si", 1.0, 0.5, 0.3603], ["Si", 0.1667, 0.8333, 0.3603], ["Si", 0.0, 0.0, 0.3603], ["Si", 0.1667, 0.3333, 0.3603], ["Si", 0.3333, 0.6667, 0.3603], ["Si", 0.3333, 0.1667, 0.3603], ["Si", 0.5, 0.5, 0.3603], ["Si", 0.6667, 0.8333, 0.3603], ["Si", 0.5, 1.0, 0.3603], ["Si", 0.6667, 0.3333, 0.3603], ["Si", 0.8333, 0.6667, 0.3603], ["Si", 0.8333, 0.1667, 0.3603], ["C", 0.1667, 0.6667, 0.3472], ["C", 0.3333, 0.0, 0.3472], ["C", 0.1667, 0.1667, 0.3472], ["C", 0.3333, 0.5, 0.3472], ["C", 0.5, 0.8333, 0.3472], ["C", 0.5, 0.3333, 0.3472], ["C", 0.6667, 0.6667, 0.3472], ["C", 0.8333, 0.0, 0.3472], ["C", 0.6667, 0.1667, 0.3472], ["C", 0.8333, 0.5, 0.3472], ["C", 0.0, 0.8333, 0.3472], ["C", 0.0, 0.3333, 0.3472], ["H", 0.1667, 0.6667, 0.3249], ["H", 0.3333, 0.0, 0.3249], ["H", 0.1667, 0.1667, 0.3249], ["H", 0.3333, 0.5, 0.3249], ["H", 0.5, 0.8333, 0.3249], ["H", 0.5, 0.3333, 0.3249], ["H", 0.6667, 0.6667, 0.3249], ["H", 0.8333, 0.0, 0.3249], ["H", 0.6667, 0.1667, 0.3249], ["H", 0.8333, 0.5, 0.3249], ["H", 0.0, 0.8333, 0.3249], ["H", 0.0, 0.3333, 0.3249], ["Si", 0.9982, 0.5058, 0.9984], ["Si", 0.1692, 0.8411, 0.9999], ["Si", 0.0032, 0.0035, 0.0002], ["Si", 0.1664, 0.3381, 0.0005], ["Si", 0.342, 0.675, 0.9983], ["Si", 0.3376, 0.1697, 0.0022], ["Si", 0.4971, 0.498, 0.9995], ["Si", 0.6705, 0.8417, 0.0008], ["Si", 0.5027, 0.0008, 0.9999], ["Si", 0.6742, 0.3405, 0.0004], ["Si", 0.8341, 0.6715, 0.0013], ["Si", 0.8324, 0.1718, 0.9983], ["C", 0.1704, 0.6715, 0.0108], ["C", 0.3365, 0.0032, 0.0135], ["C", 0.1694, 0.1712, 0.0134], ["C", 0.3345, 0.5043, 0.0125], ["C", 0.5026, 0.8367, 0.014], ["C", 0.5037, 0.3368, 0.0131], ["C", 0.664, 0.6681, 0.0122], ["C", 0.8386, 0.0065, 0.0128], ["C", 0.6667, 0.1699, 0.0129], ["C", 0.8364, 0.5061, 0.0141], ["C", 0.0015, 0.8373, 0.0136], ["C", 0.0005, 0.3391, 0.012], ["Si", 0.1674, 0.6673, 0.0513], ["Si", 0.3341, 0.0004, 0.0526], ["Si", 0.1666, 0.1673, 0.0526], ["Si", 0.3337, 0.5012, 0.052], ["Si", 0.5002, 0.8337, 0.0525], ["Si", 0.5009, 0.334, 0.0525], ["Si", 0.6656, 0.6665, 0.0521], ["Si", 0.8344, 0.0015, 0.0521], ["Si", 0.6667, 0.167, 0.052], ["Si", 0.8342, 0.5008, 0.0526], ["Si", 0.0002, 0.834, 0.0525], ["Si", 0.9997, 0.3344, 0.0517], ["C", 0.1667, 0.5, 0.0653], ["C", 0.3333, 0.8333, 0.0653], ["C", 0.1667, 1.0, 0.0653], ["C", 0.3333, 0.3333, 0.0653], ["C", 0.5, 0.6667, 0.0653], ["C", 0.5, 0.1667, 0.0653], ["C", 0.6667, 0.5, 0.0653], ["C", 0.8333, 0.8333, 0.0653], ["C", 0.6667, 1.0, 0.0653], ["C", 0.8333, 0.3333, 0.0653], ["C", 0.0, 0.6667, 0.0653], ["C", 0.0, 0.1667, 0.0653], ["Si", 0.1667, 0.5, 0.1047], ["Si", 0.3333, 0.8333, 0.1047], ["Si", 0.1667, 1.0, 0.1047], ["Si", 0.3333, 0.3333, 0.1047], ["Si", 0.5, 0.6667, 0.1047], ["Si", 0.5, 0.1667, 0.1047], ["Si", 0.6667, 0.5, 0.1047], ["Si", 0.8333, 0.8333, 0.1047], ["Si", 0.6667, 1.0, 0.1047], ["Si", 0.8333, 0.3333, 0.1047], ["Si", 0.0, 0.6667, 0.1047], ["Si", 0.0, 0.1667, 0.1047], ["C", 0.1667, 0.6667, 0.1178], ["C", 0.3333, 0.0, 0.1178], ["C", 0.1667, 0.1667, 0.1178], ["C", 0.3333, 0.5, 0.1178], ["C", 0.5, 0.8333, 0.1178], ["C", 0.5, 0.3333, 0.1178], ["C", 0.6667, 0.6667, 0.1178], ["C", 0.8333, 0.0, 0.1178], ["C", 0.6667, 0.1667, 0.1178], ["C", 0.8333, 0.5, 0.1178], ["C", 0.0, 0.8333, 0.1178], ["C", 0.0, 0.3333, 0.1178], ["Si", 0.1667, 0.6667, 0.157], ["Si", 0.3333, 0.0, 0.157], ["Si", 0.1667, 0.1667, 0.157], ["Si", 0.3333, 0.5, 0.157], ["Si", 0.5, 0.8333, 0.157], ["Si", 0.5, 0.3333, 0.157], ["Si", 0.6667, 0.6667, 0.157], ["Si", 0.8333, 0.0, 0.157], ["Si", 0.6667, 0.1667, 0.157], ["Si", 0.8333, 0.5, 0.157], ["Si", 0.0, 0.8333, 0.157], ["Si", 0.0, 0.3333, 0.157], ["C", 1.0, 0.5, 0.17], ["C", 0.1667, 0.8333, 0.17], ["C", 0.0, 0.0, 0.17], ["C", 0.1667, 0.3333, 0.17], ["C", 0.3333, 0.6667, 0.17], ["C", 0.3333, 0.1667, 0.17], ["C", 0.5, 0.5, 0.17], ["C", 0.6667, 0.8333, 0.17], ["C", 0.5, 1.0, 0.17], ["C", 0.6667, 0.3333, 0.17], ["C", 0.8333, 0.6667, 0.17], ["C", 0.8333, 0.1667, 0.17], ["Si", 1.0, 0.5, 0.2094], ["Si", 0.1667, 0.8333, 0.2094], ["Si", 0.0, 0.0, 0.2094], ["Si", 0.1667, 0.3333, 0.2094], ["Si", 0.3333, 0.6667, 0.2094], ["Si", 0.3333, 0.1667, 0.2094], ["Si", 0.5, 0.5, 0.2094], ["Si", 0.6667, 0.8333, 0.2094], ["Si", 0.5, 1.0, 0.2094], ["Si", 0.6667, 0.3333, 0.2094], ["Si", 0.8333, 0.6667, 0.2094], ["Si", 0.8333, 0.1667, 0.2094], ["C", 0.1667, 0.6667, 0.2225], ["C", 0.3333, 0.0, 0.2225], ["C", 0.1667, 0.1667, 0.2225], ["C", 0.3333, 0.5, 0.2225], ["C", 0.5, 0.8333, 0.2225], ["C", 0.5, 0.3333, 0.2225], ["C", 0.6667, 0.6667, 0.2225], ["C", 0.8333, 0.0, 0.2225], ["C", 0.6667, 0.1667, 0.2225], ["C", 0.8333, 0.5, 0.2225], ["C", 0.0, 0.8333, 0.2225], ["C", 0.0, 0.3333, 0.2225], ["H", 0.1667, 0.6667, 0.2447], ["H", 0.3333, 0.0, 0.2447], ["H", 0.1667, 0.1667, 0.2447], ["H", 0.3333, 0.5, 0.2447], ["H", 0.5, 0.8333, 0.2447], ["H", 0.5, 0.3333, 0.2447], ["H", 0.6667, 0.6667, 0.2447], ["H", 0.8333, 0.0, 0.2447], ["H", 0.6667, 0.1667, 0.2447], ["H", 0.8333, 0.5, 0.2447], ["H", 0.0, 0.8333, 0.2447], ["H", 0.0, 0.3333, 0.2447], ["O", 0.7948, 0.2317, 0.8865], ["Ge", 0.0019, 0.7982, 0.9004], ["O", 0.8194, 0.1474, 0.6042], ["O", 0.8982, 0.0695, 0.8536], ["Ge", 0.5055, 0.6637, 0.7097], ["O", 0.558, 0.9335, 0.9161], ["O", 0.6938, 0.3627, 0.9667], ["O", 0.1388, 0.5121, 0.7315], ["O", 0.6885, 0.7636, 0.705], ["O", 0.8953, 0.3199, 0.8306], ["O", 0.1134, 0.3564, 0.8919], ["Ge", 0.3036, 0.1092, 0.7931], ["O", 0.334, 0.4016, 0.8565], ["O", 0.3849, 0.4412, 0.915], ["Ge", 0.8372, 0.5358, 0.9484], ["Ge", 0.8876, 0.0479, 0.756], ["O", 0.8204, 0.6653, 0.6032], ["O", 0.9975, 0.6868, 0.785], ["O", 0.5105, 0.5019, 0.6027], ["Ba", 0.3221, 0.4082, 0.646], ["O", 0.5141, 0.8374, 0.654], ["O", 0.8962, 0.8784, 0.901], ["O", 0.0683, 0.3981, 0.6748], ["Ba", 0.9894, 0.5021, 0.8743], ["O", 0.3105, 0.1446, 0.7037], ["O", 0.3195, 0.1532, 0.6028], ["Ba", 0.2347, 0.305, 0.7302], ["Ba", 0.1624, 0.3634, 0.8104], ["O", 0.1748, 0.9347, 0.9147], ["O", 0.2605, 0.8189, 0.7487], ["Ge", 0.479, 0.9344, 0.6863], ["O", 0.999, 0.2101, 0.7729], ["Ba", 0.3772, 0.9604, 0.8555], ["Ge", 0.0121, 0.4599, 0.7026], ["O", 0.4016, 0.7588, 0.7038], ["Ba", 0.9342, 0.8434, 0.8166], ["O", 0.1739, 0.8673, 0.9664], ["O", 0.2438, 0.6377, 0.7829], ["Ge", 0.2188, 0.0076, 0.6766], ["Ge", 0.1701, 0.0108, 0.9477], ["O", 0.3707, 0.6889, 0.9642], ["Ge", 0.5368, 0.3914, 0.7917], ["O", 0.825, 0.1793, 0.9655], ["Ge", 0.5258, 0.8365, 0.947], ["O", 0.1423, 0.8841, 0.707], ["O", 0.72, 0.0546, 0.7496], ["Ge", 0.5846, 0.5614, 0.916], ["O", 0.5002, 0.9947, 0.6038], ["O", 0.6657, 0.5372, 0.652], ["O", 0.8729, 0.892, 0.7684], ["Ba", 0.5813, 0.1802, 0.9239], ["O", 0.3561, 0.3302, 0.7828], ["O", 0.0071, 0.9973, 0.6047], ["O", 0.4705, 0.0252, 0.7184], ["Ge", 0.2993, 0.0019, 0.7274], ["Ba", 0.7957, 0.8272, 0.6523], ["Ba", 0.9161, 0.1249, 0.9251], ["O", 0.4744, 0.468, 0.9649], ["O", 0.3306, 0.653, 0.8763], ["Ba", 0.8238, 0.2903, 0.6414], ["O", 0.4983, 0.9826, 0.9662], ["O", 0.8504, 0.313, 0.7192], ["O", 0.4959, 0.2053, 0.7994], ["Ge", 0.311, 0.3313, 0.9479], ["O", 0.8306, 0.6727, 0.9672], ["O", 0.2302, 0.1372, 0.6513], ["Ge", 0.7816, 0.1251, 0.7154], ["O", 0.6793, 0.4739, 0.9239], ["Ge", 0.8023, 0.1662, 0.8527], ["O", 0.0191, 0.0068, 0.9658], ["Ge", 0.5046, 0.8466, 0.6181], ["O", 0.6059, 0.5629, 0.8784], ["O", 0.3479, 0.6873, 0.6053], ["O", 0.1712, 0.338, 0.966], ["Ge", 0.2934, 0.6678, 0.7446], ["Ba", 0.8621, 0.6897, 0.7321], ["O", 0.0531, 0.7858, 0.8662], ["O", 0.2718, 0.9206, 0.8044], ["O", 0.407, 0.4946, 0.6963], ["Ba", 0.7883, 0.2998, 0.7799], ["O", 0.1722, 0.8594, 0.6041], ["Ba", 0.6471, 0.8357, 0.8747], ["O", 0.676, 0.8623, 0.9673], ["Ge", 0.5052, 0.405, 0.8574], ["O", 0.6655, 0.3516, 0.6041], ["O", 0.2058, 0.1759, 0.9267], ["O", 0.6778, 0.0551, 0.6852], ["Ge", 0.164, 0.0123, 0.6213], ["O", 0.9648, 0.5845, 0.6933], ["O", 0.9519, 0.6315, 0.918], ["O", 0.3533, 0.9562, 0.6654], ["Ge", 0.6678, 0.5091, 0.6176], ["O", 0.4415, 0.6391, 0.746], ["O", 0.65, 0.8285, 0.6042], ["Ge", 0.2904, 0.4827, 0.8856], ["O", 0.3339, 0.1703, 0.9668], ["O", 0.9297, 0.0898, 0.7186], ["Ba", 0.1368, 0.6744, 0.6455], ["O", 0.6247, 0.0343, 0.8438], ["O", 0.4643, 0.239, 0.8704], ["Ba", 0.1423, 0.1183, 0.8724], ["O", 0.5873, 0.7173, 0.9236], ["O", 0.9798, 0.5147, 0.9645], ["O", 0.1827, 0.1041, 0.818], ["O", 0.1655, 0.3405, 0.6047], ["O", 0.9886, 0.5021, 0.6058], ["O", 0.6796, 0.4731, 0.7696], ["Ge", 0.1811, 0.765, 0.7834], ["O", 0.0741, 0.8822, 0.6521], ["O", 0.2516, 0.0655, 0.7578], ["O", 0.5888, 0.4791, 0.8251]]}, "structure_after_r2scan": {"lattice_angstrom": [[9.228, 5.328, 0.0], [-9.228, 5.328, 0.0], [0.0, 0.0, 48.107]], "sites_fractional": [["Si", 0.9945, 0.495, 0.5719], ["Si", 0.1675, 0.8344, 0.5697], ["Si", 0.0009, 0.0, 0.5705], ["Si", 0.1629, 0.3328, 0.5716], ["Si", 0.3316, 0.6653, 0.5695], ["Si", 0.3287, 0.1639, 0.5692], ["Si", 0.4974, 0.4984, 0.5684], ["Si", 0.6659, 0.8318, 0.5688], ["Si", 0.4996, 0.0005, 0.5692], ["Si", 0.6649, 0.3331, 0.5687], ["Si", 0.833, 0.6666, 0.5685], ["Si", 0.8328, 0.1637, 0.5713], ["C", 0.1641, 0.6648, 0.5581], ["C", 0.3334, 0.9993, 0.5563], ["C", 0.164, 0.1663, 0.5568], ["C", 0.3318, 0.4999, 0.5571], ["C", 0.4991, 0.8329, 0.5564], ["C", 0.4968, 0.331, 0.5565], ["C", 0.6654, 0.6659, 0.5561], ["C", 0.8335, 0.9974, 0.5573], ["C", 0.666, 0.1666, 0.5572], ["C", 0.8318, 0.4994, 0.5564], ["C", 0.0002, 0.8332, 0.5569], ["C", 0.9971, 0.3317, 0.5573], ["Si", 0.1658, 0.6659, 0.518], ["Si", 0.3334, 0.9998, 0.5173], ["Si", 0.1655, 0.1666, 0.5177], ["Si", 0.3327, 0.4998, 0.5176], ["Si", 0.4997, 0.8331, 0.5172], ["Si", 0.4991, 0.3325, 0.5172], ["Si", 0.6664, 0.6667, 0.517], ["Si", 0.8342, 0.9999, 0.5177], ["Si", 0.6668, 0.167, 0.5176], ["Si", 0.8334, 0.4996, 0.5174], ["Si", 0.0001, 0.8334, 0.5175], ["Si", 0.9993, 0.3329, 0.5182], ["C", 0.1667, 0.5, 0.5043], ["C", 0.3333, 0.8333, 0.5043], ["C", 0.1667, 1.0, 0.5043], ["C", 0.3333, 0.3333, 0.5043], ["C", 0.5, 0.6667, 0.5043], ["C", 0.5, 0.1667, 0.5043], ["C", 0.6667, 0.5, 0.5043], ["C", 0.8333, 0.8333, 0.5043], ["C", 0.6667, 1.0, 0.5043], ["C", 0.8333, 0.3333, 0.5043], ["C", 0.0, 0.6667, 0.5043], ["C", 0.0, 0.1667, 0.5043], ["Si", 0.1667, 0.5, 0.465], ["Si", 0.3333, 0.8333, 0.465], ["Si", 0.1667, 1.0, 0.465], ["Si", 0.3333, 0.3333, 0.465], ["Si", 0.5, 0.6667, 0.465], ["Si", 0.5, 0.1667, 0.465], ["Si", 0.6667, 0.5, 0.465], ["Si", 0.8333, 0.8333, 0.465], ["Si", 0.6667, 1.0, 0.465], ["Si", 0.8333, 0.3333, 0.465], ["Si", 0.0, 0.6667, 0.465], ["Si", 0.0, 0.1667, 0.465], ["C", 0.1667, 0.6667, 0.4519], ["C", 0.3333, 0.0, 0.4519], ["C", 0.1667, 0.1667, 0.4519], ["C", 0.3333, 0.5, 0.4519], ["C", 0.5, 0.8333, 0.4519], ["C", 0.5, 0.3333, 0.4519], ["C", 0.6667, 0.6667, 0.4519], ["C", 0.8333, 0.0, 0.4519], ["C", 0.6667, 0.1667, 0.4519], ["C", 0.8333, 0.5, 0.4519], ["C", 0.0, 0.8333, 0.4519], ["C", 0.0, 0.3333, 0.4519], ["Si", 0.1667, 0.6667, 0.4126], ["Si", 0.3333, 0.0, 0.4126], ["Si", 0.1667, 0.1667, 0.4126], ["Si", 0.3333, 0.5, 0.4126], ["Si", 0.5, 0.8333, 0.4126], ["Si", 0.5, 0.3333, 0.4126], ["Si", 0.6667, 0.6667, 0.4126], ["Si", 0.8333, 0.0, 0.4126], ["Si", 0.6667, 0.1667, 0.4126], ["Si", 0.8333, 0.5, 0.4126], ["Si", 0.0, 0.8333, 0.4126], ["Si", 0.0, 0.3333, 0.4126], ["C", 1.0, 0.5, 0.3997], ["C", 0.1667, 0.8333, 0.3997], ["C", 0.0, 0.0, 0.3997], ["C", 0.1667, 0.3333, 0.3997], ["C", 0.3333, 0.6667, 0.3997], ["C", 0.3333, 0.1667, 0.3997], ["C", 0.5, 0.5, 0.3997], ["C", 0.6667, 0.8333, 0.3997], ["C", 0.5, 1.0, 0.3997], ["C", 0.6667, 0.3333, 0.3997], ["C", 0.8333, 0.6667, 0.3997], ["C", 0.8333, 0.1667, 0.3997], ["Si", 1.0, 0.5, 0.3603], ["Si", 0.1667, 0.8333, 0.3603], ["Si", 0.0, 0.0, 0.3603], ["Si", 0.1667, 0.3333, 0.3603], ["Si", 0.3333, 0.6667, 0.3603], ["Si", 0.3333, 0.1667, 0.3603], ["Si", 0.5, 0.5, 0.3603], ["Si", 0.6667, 0.8333, 0.3603], ["Si", 0.5, 1.0, 0.3603], ["Si", 0.6667, 0.3333, 0.3603], ["Si", 0.8333, 0.6667, 0.3603], ["Si", 0.8333, 0.1667, 0.3603], ["C", 0.1667, 0.6667, 0.3472], ["C", 0.3333, 0.0, 0.3472], ["C", 0.1667, 0.1667, 0.3472], ["C", 0.3333, 0.5, 0.3472], ["C", 0.5, 0.8333, 0.3472], ["C", 0.5, 0.3333, 0.3472], ["C", 0.6667, 0.6667, 0.3472], ["C", 0.8333, 0.0, 0.3472], ["C", 0.6667, 0.1667, 0.3472], ["C", 0.8333, 0.5, 0.3472], ["C", 0.0, 0.8333, 0.3472], ["C", 0.0, 0.3333, 0.3472], ["H", 0.1667, 0.6667, 0.3249], ["H", 0.3333, 0.0, 0.3249], ["H", 0.1667, 0.1667, 0.3249], ["H", 0.3333, 0.5, 0.3249], ["H", 0.5, 0.8333, 0.3249], ["H", 0.5, 0.3333, 0.3249], ["H", 0.6667, 0.6667, 0.3249], ["H", 0.8333, 0.0, 0.3249], ["H", 0.6667, 0.1667, 0.3249], ["H", 0.8333, 0.5, 0.3249], ["H", 0.0, 0.8333, 0.3249], ["H", 0.0, 0.3333, 0.3249], ["Si", 0.9979, 0.5019, 0.999], ["Si", 0.1683, 0.8364, 0.0002], ["Si", 0.0024, 0.999, 0.0003], ["Si", 0.1651, 0.3337, 0.0002], ["Si", 0.339, 0.6699, 0.9987], ["Si", 0.3367, 0.1661, 0.0023], ["Si", 0.4961, 0.4943, 0.9991], ["Si", 0.6686, 0.8381, 1.0], ["Si", 0.5011, 0.9971, 0.9998], ["Si", 0.6729, 0.3365, 0.0008], ["Si", 0.8335, 0.6682, 0.0009], ["Si", 0.8315, 0.1685, 0.9978], ["C", 0.1693, 0.6679, 0.0112], ["C", 0.3357, 0.0, 0.0135], ["C", 0.1685, 0.1677, 0.0132], ["C", 0.3333, 0.5002, 0.0122], ["C", 0.5014, 0.8332, 0.0137], ["C", 0.5028, 0.3337, 0.0131], ["C", 0.6636, 0.6657, 0.0115], ["C", 0.8372, 0.0028, 0.0122], ["C", 0.6659, 0.1662, 0.0127], ["C", 0.8354, 0.5032, 0.0141], ["C", 0.0005, 0.8334, 0.0135], ["C", 0.9996, 0.3351, 0.0119], ["Si", 0.1671, 0.6667, 0.0516], ["Si", 0.3341, 0.9999, 0.0526], ["Si", 0.1664, 0.1667, 0.0525], ["Si", 0.3334, 0.5005, 0.052], ["Si", 0.5001, 0.8332, 0.0524], ["Si", 0.5007, 0.3335, 0.0525], ["Si", 0.6653, 0.666, 0.0518], ["Si", 0.8341, 0.0008, 0.0518], ["Si", 0.6664, 0.1662, 0.052], ["Si", 0.834, 0.5005, 0.0527], ["Si", 0.9999, 0.8331, 0.0525], ["Si", 0.9996, 0.3336, 0.0517], ["C", 0.1667, 0.5, 0.0653], ["C", 0.3333, 0.8333, 0.0653], ["C", 0.1667, 1.0, 0.0653], ["C", 0.3333, 0.3333, 0.0653], ["C", 0.5, 0.6667, 0.0653], ["C", 0.5, 0.1667, 0.0653], ["C", 0.6667, 0.5, 0.0653], ["C", 0.8333, 0.8333, 0.0653], ["C", 0.6667, 1.0, 0.0653], ["C", 0.8333, 0.3333, 0.0653], ["C", 0.0, 0.6667, 0.0653], ["C", 0.0, 0.1667, 0.0653], ["Si", 0.1667, 0.5, 0.1047], ["Si", 0.3333, 0.8333, 0.1047], ["Si", 0.1667, 1.0, 0.1047], ["Si", 0.3333, 0.3333, 0.1047], ["Si", 0.5, 0.6667, 0.1047], ["Si", 0.5, 0.1667, 0.1047], ["Si", 0.6667, 0.5, 0.1047], ["Si", 0.8333, 0.8333, 0.1047], ["Si", 0.6667, 1.0, 0.1047], ["Si", 0.8333, 0.3333, 0.1047], ["Si", 0.0, 0.6667, 0.1047], ["Si", 0.0, 0.1667, 0.1047], ["C", 0.1667, 0.6667, 0.1178], ["C", 0.3333, 0.0, 0.1178], ["C", 0.1667, 0.1667, 0.1178], ["C", 0.3333, 0.5, 0.1178], ["C", 0.5, 0.8333, 0.1178], ["C", 0.5, 0.3333, 0.1178], ["C", 0.6667, 0.6667, 0.1178], ["C", 0.8333, 0.0, 0.1178], ["C", 0.6667, 0.1667, 0.1178], ["C", 0.8333, 0.5, 0.1178], ["C", 0.0, 0.8333, 0.1178], ["C", 0.0, 0.3333, 0.1178], ["Si", 0.1667, 0.6667, 0.157], ["Si", 0.3333, 0.0, 0.157], ["Si", 0.1667, 0.1667, 0.157], ["Si", 0.3333, 0.5, 0.157], ["Si", 0.5, 0.8333, 0.157], ["Si", 0.5, 0.3333, 0.157], ["Si", 0.6667, 0.6667, 0.157], ["Si", 0.8333, 0.0, 0.157], ["Si", 0.6667, 0.1667, 0.157], ["Si", 0.8333, 0.5, 0.157], ["Si", 0.0, 0.8333, 0.157], ["Si", 0.0, 0.3333, 0.157], ["C", 1.0, 0.5, 0.17], ["C", 0.1667, 0.8333, 0.17], ["C", 0.0, 0.0, 0.17], ["C", 0.1667, 0.3333, 0.17], ["C", 0.3333, 0.6667, 0.17], ["C", 0.3333, 0.1667, 0.17], ["C", 0.5, 0.5, 0.17], ["C", 0.6667, 0.8333, 0.17], ["C", 0.5, 1.0, 0.17], ["C", 0.6667, 0.3333, 0.17], ["C", 0.8333, 0.6667, 0.17], ["C", 0.8333, 0.1667, 0.17], ["Si", 1.0, 0.5, 0.2094], ["Si", 0.1667, 0.8333, 0.2094], ["Si", 0.0, 0.0, 0.2094], ["Si", 0.1667, 0.3333, 0.2094], ["Si", 0.3333, 0.6667, 0.2094], ["Si", 0.3333, 0.1667, 0.2094], ["Si", 0.5, 0.5, 0.2094], ["Si", 0.6667, 0.8333, 0.2094], ["Si", 0.5, 1.0, 0.2094], ["Si", 0.6667, 0.3333, 0.2094], ["Si", 0.8333, 0.6667, 0.2094], ["Si", 0.8333, 0.1667, 0.2094], ["C", 0.1667, 0.6667, 0.2225], ["C", 0.3333, 0.0, 0.2225], ["C", 0.1667, 0.1667, 0.2225], ["C", 0.3333, 0.5, 0.2225], ["C", 0.5, 0.8333, 0.2225], ["C", 0.5, 0.3333, 0.2225], ["C", 0.6667, 0.6667, 0.2225], ["C", 0.8333, 0.0, 0.2225], ["C", 0.6667, 0.1667, 0.2225], ["C", 0.8333, 0.5, 0.2225], ["C", 0.0, 0.8333, 0.2225], ["C", 0.0, 0.3333, 0.2225], ["H", 0.1667, 0.6667, 0.2447], ["H", 0.3333, 0.0, 0.2447], ["H", 0.1667, 0.1667, 0.2447], ["H", 0.3333, 0.5, 0.2447], ["H", 0.5, 0.8333, 0.2447], ["H", 0.5, 0.3333, 0.2447], ["H", 0.6667, 0.6667, 0.2447], ["H", 0.8333, 0.0, 0.2447], ["H", 0.6667, 0.1667, 0.2447], ["H", 0.8333, 0.5, 0.2447], ["H", 0.0, 0.8333, 0.2447], ["H", 0.0, 0.3333, 0.2447], ["O", 0.7924, 0.1962, 0.8863], ["Ge", 0.002, 0.7734, 0.9007], ["O", 0.8206, 0.1457, 0.6042], ["O", 0.8981, 0.0406, 0.851], ["Ge", 0.5041, 0.6279, 0.7088], ["O", 0.5242, 0.9037, 0.9146], ["O", 0.6933, 0.3555, 0.9669], ["O", 0.1396, 0.4716, 0.7303], ["O", 0.6868, 0.7299, 0.7039], ["O", 0.8866, 0.2862, 0.83], ["O", 0.1084, 0.3308, 0.8895], ["Ge", 0.3065, 0.0403, 0.7959], ["O", 0.3332, 0.3711, 0.8563], ["O", 0.38, 0.4234, 0.915], ["Ge", 0.8365, 0.525, 0.9491], ["Ge", 0.8852, 0.0004, 0.7548], ["O", 0.8187, 0.661, 0.603], ["O", 0.006, 0.6553, 0.7898], ["O", 0.5107, 0.4987, 0.603], ["Ba", 0.3149, 0.378, 0.6454], ["O", 0.5109, 0.8153, 0.653], ["O", 0.8963, 0.8537, 0.8996], ["O", 0.0598, 0.3519, 0.6739], ["Ba", 0.9756, 0.4683, 0.8731], ["O", 0.3021, 0.1013, 0.7058], ["O", 0.3159, 0.1491, 0.603], ["Ba", 0.2429, 0.2706, 0.7328], ["Ba", 0.1525, 0.3153, 0.8106], ["O", 0.1714, 0.9166, 0.9148], ["O", 0.2529, 0.7726, 0.7498], ["Ge", 0.4736, 0.8965, 0.686], ["O", 0.9924, 0.1579, 0.7732], ["Ba", 0.3685, 0.8994, 0.8659], ["Ge", 0.0097, 0.416, 0.702], ["O", 0.396, 0.7177, 0.702], ["Ba", 0.9198, 0.8028, 0.8162], ["O", 0.1745, 0.8586, 0.9665], ["O", 0.2391, 0.586, 0.7824], ["Ge", 0.2122, 0.972, 0.6775], ["Ge", 0.1686, 0.9987, 0.9477], ["O", 0.362, 0.6795, 0.9643], ["Ge", 0.5329, 0.3604, 0.7925], ["O", 0.8229, 0.173, 0.9647], ["Ge", 0.5128, 0.8263, 0.9472], ["O", 0.1349, 0.8413, 0.7078], ["O", 0.7171, 0.0057, 0.7487], ["Ge", 0.5795, 0.5456, 0.9171], ["O", 0.5007, 0.9891, 0.6041], ["O", 0.672, 0.5266, 0.652], ["O", 0.8729, 0.8439, 0.7662], ["Ba", 0.5911, 0.1718, 0.9247], ["O", 0.3676, 0.338, 0.7834], ["O", 0.0098, 0.9916, 0.6054], ["O", 0.4626, 0.9797, 0.719], ["Ge", 0.2916, 0.9554, 0.7285], ["Ba", 0.7965, 0.8187, 0.6514], ["Ba", 0.916, 0.1063, 0.9263], ["O", 0.4712, 0.4595, 0.9644], ["O", 0.3289, 0.6261, 0.8744], ["Ba", 0.8115, 0.2794, 0.6411], ["O", 0.495, 0.977, 0.9658], ["O", 0.851, 0.2717, 0.72], ["O", 0.491, 0.1724, 0.7989], ["Ge", 0.3073, 0.3163, 0.9481], ["O", 0.8321, 0.6666, 0.9666], ["O", 0.2401, 0.1113, 0.6526], ["Ge", 0.7806, 0.0844, 0.7151], ["O", 0.6804, 0.4637, 0.924], ["Ge", 0.7967, 0.1326, 0.852], ["O", 0.018, 0.9967, 0.9657], ["Ge", 0.5027, 0.8377, 0.6175], ["O", 0.5989, 0.5389, 0.879], ["O", 0.3451, 0.6822, 0.6047], ["O", 0.1684, 0.3281, 0.9654], ["Ge", 0.2908, 0.626, 0.7443], ["Ba", 0.8505, 0.6395, 0.73], ["O", 0.0578, 0.7588, 0.867], ["O", 0.298, 0.8717, 0.8062], ["O", 0.4075, 0.4549, 0.6969], ["Ba", 0.7657, 0.2396, 0.7808], ["O", 0.1738, 0.8506, 0.6042], ["Ba", 0.6523, 0.8122, 0.8748], ["O", 0.6693, 0.8575, 0.9662], ["Ge", 0.5051, 0.3758, 0.859], ["O", 0.6628, 0.3457, 0.6036], ["O", 0.2011, 0.1599, 0.9264], ["O", 0.6735, 0.0195, 0.6854], ["Ge", 0.1659, 0.9995, 0.6215], ["O", 0.9579, 0.5376, 0.6925], ["O", 0.9511, 0.6076, 0.9179], ["O", 0.3458, 0.9213, 0.6663], ["Ge", 0.6679, 0.5035, 0.6173], ["O", 0.4461, 0.6116, 0.7452], ["O", 0.6501, 0.8242, 0.6038], ["Ge", 0.2872, 0.4556, 0.8844], ["O", 0.3327, 0.1639, 0.9666], ["O", 0.9294, 0.0493, 0.7177], ["Ba", 0.1311, 0.6503, 0.6442], ["O", 0.6179, 0.0009, 0.844], ["O", 0.4638, 0.2121, 0.8735], ["Ba", 0.1417, 0.0893, 0.872], ["O", 0.5853, 0.7042, 0.9232], ["O", 0.9804, 0.5077, 0.9651], ["O", 0.1837, 0.0509, 0.8178], ["O", 0.1679, 0.3411, 0.6045], ["O", 0.9821, 0.4932, 0.6053], ["O", 0.6814, 0.4317, 0.7711], ["Ge", 0.1852, 0.7178, 0.7854], ["O", 0.0666, 0.8594, 0.6527], ["O", 0.2587, 0.023, 0.7602], ["O", 0.5948, 0.4387, 0.8268]]}, "definitions": "The barrier for holes is the channel's valence edge less the insulator's, and that for electrons is the insulator's conduction edge less the channel's. By our own rule, the glass's valence edge passes over one filled level for every 20 anions, which in oxides usually puts it 0.2 to 0.7 eV under the highest, and with nitrogen can put it further. Its conduction edge passes over up to as many empty levels that are spread over fewer than ten atoms.", "run_times": ["r²SCAN and HSE06 on the channel's crystal (8 atoms): 8 s on 16 vCPUs (Intel Xeon).", "melt, quench and vibrations of the glass with PET-MAD, 6 runs (104 atoms): 1,744 to 1,913 s each on 4 vCPUs (AMD EPYC).", "r²SCAN relaxation of the glass in the DFT code, 6 runs (104 atoms): 133 to 1,072 s each on 16 vCPUs (AMD EPYC, Intel Xeon).", "levels of the glass in the DFT code, once with HSE06 and twice with dielectric-dependent PBE0, 6 runs (104 atoms): 379 to 655 s each on 16 vCPUs (AMD EPYC, Intel Xeon).", "melt and quench of the insulator on the channel with PET-MAD, 10 runs (279 atoms): 696 to 2,069 s each on 16 vCPUs (AMD EPYC, Intel Xeon).", "r²SCAN relaxation of the stack in the DFT code, 10 runs (375 atoms): 301 to 569 s each on 16 vCPUs (AMD EPYC, Intel Xeon)."]}